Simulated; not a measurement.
{"series": "Cu adatoms at steps of Co", "what_changes": "the step", "about": "These values are gathered from the members' own records, and the series may have further members that aren't given here. A pair of members is compared in the methods that have both. The methods disagree on it if two put it in opposite orders, each by more than any stated margin, and it's otherwise too close to tell if one is within that margin. Signs are counted likewise. A percentage is null where the mean size is within the margin. Agreement between methods doesn't show that they're right.", "quantities": [{"quantity": "barrier for hopping along the step's foot, in eV", "methods_and_checks": ["Plane-wave PAW in the DFT code. Sites and paths were searched on a learned potential that was corrected to each member's first method, and were converged in every semilocal one, while any hybrid's values are single points. The steps lie only four to six rows apart, and wider terraces weren't tried. That, the slab's thinness and its k-mesh can each move a small value by a large part of itself. A barrier for hopping is the highest saddle on the lowest route that was found from the adatom's lowest site to a copy of it, less that site's energy. Against 5 measured barriers along steps, r²SCAN+rVV10's median error is 35% (0.27 eV), and against 10 measured Ehrlich–Schwoebel barriers it is 0.15 eV (120% of their mean size), with 0.68 eV the worst. PBEsol's are 39% and 136%, and RPBE's 30% and 98%. Always guessing the median measured value would err by 18% and 0.05 eV (44%), so both miss our marks. It was noticed afterwards that one measured descent probably counts from a trap at the step's brink. Counted so, r²SCAN+rVV10's median error falls to 0.10 eV (85%), which still misses. Real steps have kinks, at which descent can be easier."], "members": [{"member": "a B step (with a triangular microfacet) of Co(0001)", "note": "Its own record lists a doubt.", "RPBE": 0.29, "r²SCAN+rVV10": 0.247}, {"member": "a B step (with a triangular microfacet) of fcc Co(111)", "RPBE": 0.269, "r²SCAN+rVV10": 0.26}, {"member": "a close-packed step of fcc Co(100)", "RPBE": 0.254, "r²SCAN+rVV10": 0.334}, {"member": "an A step (with a square microfacet) of Co(0001)", "RPBE": 0.261, "r²SCAN+rVV10": 0.239}, {"member": "an A step (with a square microfacet) of fcc Co(111)", "RPBE": 0.254, "r²SCAN+rVV10": 0.337}], "agreement": {"margin": 0.02, "r²SCAN+rVV10 against RPBE": {"on_each_member's_sign": {"agree": 5, "disagree": 0}, "on_each_pair's_order": {"agree": 0, "disagree": 2, "too_close_to_tell": 8}, "mean_difference": 0.0178, "mean_absolute_difference_as_percent_of_the_mean_size": 17.8, "mean_absolute_difference_in_changes_between_members_as_percent_of_their_mean_size": null}}}, {"quantity": "Ehrlich–Schwoebel barrier, by a hop, in eV", "methods_and_checks": ["Plane-wave PAW in the DFT code. Sites and paths were searched on a learned potential that was corrected to each member's first method, and were converged in every semilocal one, while any hybrid's values are single points. The steps lie only four to six rows apart, and wider terraces weren't tried. That, the slab's thinness and its k-mesh can each move a small value by a large part of itself. An Ehrlich–Schwoebel barrier is the descent's saddle less that of the terrace's hop. Against 5 measured barriers along steps, r²SCAN+rVV10's median error is 35% (0.27 eV), and against 10 measured Ehrlich–Schwoebel barriers it is 0.15 eV (120% of their mean size), with 0.68 eV the worst. PBEsol's are 39% and 136%, and RPBE's 30% and 98%. Always guessing the median measured value would err by 18% and 0.05 eV (44%), so both miss our marks. It was noticed afterwards that one measured descent probably counts from a trap at the step's brink. Counted so, r²SCAN+rVV10's median error falls to 0.10 eV (85%), which still misses. Real steps have kinks, at which descent can be easier."], "members": [{"member": "a B step (with a triangular microfacet) of Co(0001)", "note": "Its own record lists a doubt.", "RPBE": 0.394, "r²SCAN+rVV10": 0.483}, {"member": "a B step (with a triangular microfacet) of fcc Co(111)", "RPBE": 0.415, "r²SCAN+rVV10": 0.499}, {"member": "a close-packed step of fcc Co(100)", "RPBE": 0.218, "r²SCAN+rVV10": 0.234}, {"member": "an A step (with a square microfacet) of Co(0001)", "RPBE": 0.374, "r²SCAN+rVV10": 0.605}, {"member": "an A step (with a square microfacet) of fcc Co(111)", "RPBE": 0.41, "r²SCAN+rVV10": 0.658}], "agreement": {"margin": 0.02, "r²SCAN+rVV10 against RPBE": {"on_each_member's_sign": {"agree": 5, "disagree": 0}, "on_each_pair's_order": {"agree": 5, "disagree": 1, "too_close_to_tell": 4}, "mean_difference": 0.134, "mean_absolute_difference_as_percent_of_the_mean_size": 36.9, "mean_absolute_difference_in_changes_between_members_as_percent_of_their_mean_size": 142.1}}}, {"quantity": "Ehrlich–Schwoebel barrier, by exchange, in eV", "methods_and_checks": ["Plane-wave PAW in the DFT code. Sites and paths were searched on a learned potential that was corrected to each member's first method, and were converged in every semilocal one, while any hybrid's values are single points. The steps lie only four to six rows apart, and wider terraces weren't tried. That, the slab's thinness and its k-mesh can each move a small value by a large part of itself. An Ehrlich–Schwoebel barrier is the descent's saddle less that of the terrace's hop. Against 5 measured barriers along steps, r²SCAN+rVV10's median error is 35% (0.27 eV), and against 10 measured Ehrlich–Schwoebel barriers it is 0.15 eV (120% of their mean size), with 0.68 eV the worst. PBEsol's are 39% and 136%, and RPBE's 30% and 98%. Always guessing the median measured value would err by 18% and 0.05 eV (44%), so both miss our marks. It was noticed afterwards that one measured descent probably counts from a trap at the step's brink. Counted so, r²SCAN+rVV10's median error falls to 0.10 eV (85%), which still misses. Real steps have kinks, at which descent can be easier."], "members": [{"member": "a B step (with a triangular microfacet) of Co(0001)", "note": "Its own record lists a doubt.", "RPBE": 0.384, "r²SCAN+rVV10": 0.101}, {"member": "a B step (with a triangular microfacet) of fcc Co(111)", "RPBE": 0.304, "r²SCAN+rVV10": 0.192}, {"member": "a close-packed step of fcc Co(100)", "RPBE": 0.502, "r²SCAN+rVV10": 0.302}, {"member": "an A step (with a square microfacet) of Co(0001)", "RPBE": 0.524, "r²SCAN+rVV10": 0.323}, {"member": "an A step (with a square microfacet) of fcc Co(111)", "RPBE": 0.479, "r²SCAN+rVV10": 0.431}], "agreement": {"margin": 0.02, "r²SCAN+rVV10 against RPBE": {"on_each_member's_sign": {"agree": 5, "disagree": 0}, "on_each_pair's_order": {"agree": 7, "disagree": 3}, "mean_difference": -0.169, "mean_absolute_difference_as_percent_of_the_mean_size": 38.5, "mean_absolute_difference_in_changes_between_members_as_percent_of_their_mean_size": 100.2}}}, {"quantity": "energy at the step's foot, from the terrace, in eV", "methods_and_checks": ["Plane-wave PAW in the DFT code. Sites and paths were searched on a learned potential that was corrected to each member's first method, and were converged in every semilocal one, while any hybrid's values are single points. The steps lie only four to six rows apart, and wider terraces weren't tried. That, the slab's thinness and its k-mesh can each move a small value by a large part of itself. It is negative where the step's foot binds the adatom more strongly than the terrace does. It wasn't checked against measurements."], "members": [{"member": "a B step (with a triangular microfacet) of Co(0001)", "note": "Its own record lists a doubt.", "RPBE": -0.414, "r²SCAN+rVV10": -0.537}, {"member": "a B step (with a triangular microfacet) of fcc Co(111)", "RPBE": -0.374, "r²SCAN+rVV10": -0.515}, {"member": "a close-packed step of fcc Co(100)", "RPBE": -0.359, "r²SCAN+rVV10": -0.666}, {"member": "an A step (with a square microfacet) of Co(0001)", "RPBE": -0.511, "r²SCAN+rVV10": -0.56}, {"member": "an A step (with a square microfacet) of fcc Co(111)", "RPBE": -0.5, "r²SCAN+rVV10": -0.556}], "agreement": {"margin": 0.02, "r²SCAN+rVV10 against RPBE": {"on_each_member's_sign": {"agree": 5, "disagree": 0}, "on_each_pair's_order": {"agree": 4, "disagree": 3, "too_close_to_tell": 3}, "mean_difference": -0.135, "mean_absolute_difference_as_percent_of_the_mean_size": 31.3, "mean_absolute_difference_in_changes_between_members_as_percent_of_their_mean_size": 139.8}}}, {"quantity": "adsorption energy at the step's foot, in eV", "methods_and_checks": ["Plane-wave PAW in the DFT code. Sites and paths were searched on a learned potential that was corrected to each member's first method, and were converged in every semilocal one, while any hybrid's values are single points. The steps lie only four to six rows apart, and wider terraces weren't tried. That, the slab's thinness and its k-mesh can each move a small value by a large part of itself. An adsorption energy is from the clean slab and the free atom, and is negative where the atom binds. Against 26 measured adsorption energies of metal atoms, nearly all on metals, r²SCAN+rVV10's median error is 26% (0.53 eV; always guessing the measured median gives 15%), and it binds too strongly in 21. That misses our mark of 10%."], "members": [{"member": "a B step (with a triangular microfacet) of Co(0001)", "note": "Its own record lists a doubt.", "RPBE": -2.941, "r²SCAN+rVV10": -3.885}, {"member": "a B step (with a triangular microfacet) of fcc Co(111)", "RPBE": -2.927, "r²SCAN+rVV10": -3.964}, {"member": "a close-packed step of fcc Co(100)", "RPBE": -3.047, "r²SCAN+rVV10": -4.019}, {"member": "an A step (with a square microfacet) of Co(0001)", "RPBE": -3.033, "r²SCAN+rVV10": -3.926}, {"member": "an A step (with a square microfacet) of fcc Co(111)", "RPBE": -3.077, "r²SCAN+rVV10": -3.954}], "agreement": {"margin": 0.02, "r²SCAN+rVV10 against RPBE": {"on_each_member's_sign": {"agree": 5, "disagree": 0}, "on_each_pair's_order": {"agree": 5, "disagree": 2, "too_close_to_tell": 3}, "mean_difference": -0.945, "mean_absolute_difference_as_percent_of_the_mean_size": 31.4, "mean_absolute_difference_in_changes_between_members_as_percent_of_their_mean_size": 98.3}}}]}